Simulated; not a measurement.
{"formula": "Ta3V3Pt2", "space_group": "Pmm2", "property": "relaxed structure and formation energy", "method": {"name": "r²SCAN", "program": "our DFT code", "known_error": "On magnetic metals in our tests, it missed measured formation enthalpies by 0.08 eV per atom and volumes by 2% on average. Its competing phases and elements may have used any of our builds. Put on one zero, their energies agreed within 0.13 meV per atom in nine of ten, but about one magnetic run in fifty ended in another state."}, "notes": ["A learned potential took the relaxation's first steps, and DFT finished it. No distortion of lower symmetry was looked for, except any that an order of spins or orbitals brings, so the crystal may be unstable against one.", "The values with spin–orbit coupling rest on a further run, with no atom moved and the spins started along c. All the others leave it out. In our tests on six compounds, our DFT code and VASP differed by 0.01 eV per atom on average in the coupling's effect on the formation energy.", "The hull is built from a list of measured and predicted phases of these elements, in the same method. Most of those were relaxed by a learned potential and then loosely by DFT, which in a few left the potential's cell as it was.", "In our tests the cohesive energies of 22 transition metals missed by 0.4 eV per atom on average, and a compound carries its elements' errors in proportion.", "The states at the Fermi level are averaged over about 0.1 eV.", "A label such as Ta1 counts that element's sites, in the structure's order.", "The formation energy is relative to bcc Ta, bcc V and fcc Pt.", "Our list of phases has no other structure of this formula, so none was compared.", "r²SCAN can give a metal moments that are too large, or that the real one lacks, and can choose the wrong order."], "caution": "Some of these results are doubtful; see the notes after them.", "values": {"formation_energy_eV_per_atom": -0.456, "energy_above_hull_meV_per_atom": 20, "cohesive_energy_eV_per_atom": 6.61, "band_gap_eV": 0.0, "states_at_fermi_level_per_eV_per_atom": 0.68, "unenhanced_sommerfeld_coefficient_mJ_per_K2_per_mol_of_atoms": 1.59, "density_g_per_cm3": 14.31, "volume_Å3_per_atom": 15.75, "magnetic_order": "ferrimagnetic", "kind_of_order_is_decided_in_this_method": false, "net_moment_μB_per_formula_unit": 0.57, "formation_energy_with_spin_orbit_eV_per_atom": -0.469, "band_gap_with_spin_orbit_eV": 0.0, "states_at_fermi_level_with_spin_orbit_per_eV_per_atom": 0.7, "dimensions_of_bonding": 3, "is_polar": true, "nearest_neighbours_Å": {"Ta–V": 2.48, "V–V": 2.48, "Ta–Ta": 2.54, "Ta–Pt": 2.76, "V–Pt": 2.77}, "neighbours": {"Ta1": "6 V (1 at 2.48, 1 at 2.50 and 4 at 3.09 Å), 4 Pt (2 at 2.76 and 2 at 2.84 Å) and 4 Ta at 3.08 Å", "Ta2": "4 Ta (1 at 2.54, 1 at 2.55 and 2 at 3.08 Å), 4 Pt (1 at 2.77, 2 at 2.79 and 1 at 2.82 Å) and 6 V (2 at 3.01, 2 at 3.02 and 2 at 3.11 Å)", "V1": "6 Ta (1 at 2.48, 1 at 2.50 and 4 at 3.02 Å), 4 Pt (2 at 2.80 and 2 at 2.82 Å) and 4 V at 3.10 Å", "V2": "4 V (1 at 2.48, 1 at 2.49 and 2 at 3.10 Å), 4 Pt (1 at 2.77, 1 at 2.80 and 2 at 2.83 Å) and 6 Ta (2 at 3.01, 2 at 3.09 and 2 at 3.11 Å)", "Pt1": "6 V (2 at 2.77, 2 at 2.80 and 2 at 2.82 Å) and 6 Ta (4 at 2.79 and 2 at 2.84 Å) [icosahedron]", "Pt2": "6 Ta (2 at 2.76, 2 at 2.77 and 2 at 2.82 Å) and 6 V (2 at 2.80 and 4 at 2.83 Å) [icosahedron]"}, "lowest_mixture_of_other_formulas": [{"formula": "Ta3Pt", "space_group": "Pm-3n", "share_of_atoms": 0.5, "formation_energy_eV_per_atom": -0.46, "structure_is_by_analogy": true}, {"formula": "V3Pt", "space_group": "Pm-3n", "share_of_atoms": 0.5, "formation_energy_eV_per_atom": -0.492, "structure_is_from": "the Materials Project"}], "energy_above_that_mixture_meV_per_atom": 20}, "structure": {"cell": {"a": 4.968, "b": 5.086, "c": 4.986}, "sites": [["Ta", "1a", 0, 0, 0], ["Ta", "2h", 0.5, 0.2497, 0.263], ["V", "1a", 0, 0, 0.4976], ["V", "2f", 0.2503, 0.5, 0.7503], ["Pt", "1b", 0, 0.5, 0.2533], ["Pt", "1c", 0.5, 0, 0.7575]], "relaxed_in": "r²SCAN", "before_relaxation": {"source": "a calculated one from the Open Quantum Materials Database", "space_group": "Pmm2", "cell": {"a": 4.95, "b": 5.099, "c": 4.988}, "sites": [["Ta", "1a", 0, 0, 0], ["Ta", "2h", 0.5, 0.2503, 0.2623], ["V", "1a", 0, 0, 0.4999], ["V", "2f", 0.2511, 0.5, 0.7515], ["Pt", "1b", 0, 0.5, 0.2567], ["Pt", "1c", 0.5, 0, 0.7557]]}}, "notes_on_the_results": {"notes": ["The magnetic order is undecided, since most of the net moment is that of V spins, alone or in chains or layers, on which the other spins' couplings largely cancel, and no order was obtained that differs only in that these alternate."]}, "run_times": {"relaxation_and_ground_state": ["The learned potential PET-OMat, first guess at the structure, which DFT may not use (8 atoms): 9 s on 4 vCPUs (Intel Xeon).", "Our DFT code, r²SCAN single point, 8 runs (8 atoms): from 13 s (96 k-points, spin-polarised) to 43 s (250 k-points, spin-polarised, light settings) on 4 vCPUs (Intel Xeon), summing to 3.7 min.", "Our DFT code, r²SCAN single point, 14 runs (spin-polarised): from 14 s to 40 s (both of those: 8 atoms, 686 k-points) on 16 vCPUs, summing to 5.6 min.", "Our DFT code, r²SCAN relaxation, 3 runs (8 atoms, spin-polarised): from 24 s (288 k-points, 5 steps) to 41 s (336 k-points, 6 steps) on 16 vCPUs, summing to 97 s.", "Our DFT code, r²SCAN single point, 3 runs (16 atoms, 128 k-points, spin-polarised, light settings): 33 to 95 s each on 16 vCPUs, summing to 3.2 min.", "Our DFT code, r²SCAN single point with band energies (8 atoms, 686 k-points, bands at 491 k-points, spin-polarised): 75 s on 16 vCPUs (Intel Xeon).", "Our DFT code, r²SCAN single point with density of states (8 atoms, 128 k-points, 1,024-point k-mesh for the density of states, spin-polarised): 24 s on 16 vCPUs (Intel Xeon).", "Our DFT code, r²SCAN+SOC single point with density of states (8 atoms, 128 k-points, 1,024-point k-mesh for the density of states): 1.7 min on 16 vCPUs (Intel Xeon).", "Together these used 3.9 vCPU-hours."]}}